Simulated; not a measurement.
{"formula": "Cu2ZnGeSe4", "space_group": "I-4", "property": "surface energy and band edges", "of": {"face": "(1 1 0)", "terminations": ["CuGeSe2, with CuZnSe2 at 1.98 Å beneath it as cut", "CuZnSe2, with CuGeSe2 at 1.98 Å beneath it as cut"]}, "method": {"name": "r²SCAN on a slab, with HSE06 for the band edges that are marked so", "program": "dft", "known_error": "In our tests on ten faces, ionisation energies were on average 0.4 eV off in HSE06 and 0.8 in r²SCAN, and up to 1.1 and 1.7 too low (MgO), and seven faces' affinities 0.3 and 0.4 eV off on average, and up to 0.9 and 1.2; the surface energy is untested."}, "notes": ["The band edges given are the crystal's own.", "Broken Ge–Se bonds may be left dangling, and a face that rebonds can have a far lower energy and other band edges.", "The surface stress is rough: in our test on one face of a metal, it went from 0.8 to 1.9 N/m with the mesh and the thickness.", "The cut breaks 4.5 Cu–Se (2.39 to 2.42 Å), 2.3 Ge–Se (2.41 Å) and 2.3 Zn–Se (2.45 Å) bonds per nm², for the two new faces together.", "The slab's two sides differ, so its energy and stress are their means, and any pair of numbers is in the order of the terminations.", "The slab is bare and stoichiometric. A learned potential (PET-OMat) chose its cut and starting positions, from which r²SCAN relaxed it, with its middle held. A reconstruction may have been missed.", "The remaining notes are on the crystal's structure and ground state.", "r²SCAN puts Cu's and Ag's filled d levels too high, so such a compound's gap is typically 0.6 to 1.1 eV too narrow, and can close."], "caution": "Some of these results are doubtful; see the notes after them.", "values": {"mean_surface_energy_J_per_m2": 0.5, "ionisation_energy_eV": [5.15, 5.58], "electron_affinity_eV": [4.84, 5.27], "ionisation_energy_hse06_eV": [5.34, 6.29], "electron_affinity_hse06_eV": [4.28, 5.24], "work_function_eV": [5.13, 5.56], "mean_tensile_surface_stress_averaged_over_directions_N_per_m": 0.5, "outer_atoms_move_out_from_slab_middle_A": [{"Se": 0.14, "Cu": -0.54, "Ge": -0.07}, {"Se": {"least": -0.06, "greatest": 0.33}, "Zn": -0.54, "Cu": -0.59}]}, "structure": {"cell": {"a": 5.599, "c": 11.109}, "sites": [["Cu", "2a", 0, 0, 0], ["Cu", "2c", 0, 0.5, 0.25], ["Zn", "2b", 0, 0, 0.5], ["Ge", "2d", 0, 0.5, 0.75], ["Se", "8g", 0.2462, 0.2452, 0.1256]], "relaxed_in": "r²SCAN", "starting_structure": "a calculated one from the Open Quantum Materials Database", "slab": {"atoms": 40, "thickness_A": 19.8, "surface_cell": {"a": 6.82, "b": 6.82, "gamma": 109.0}}}, "ground_state": {"method": "r²SCAN", "program": "dft", "energy_above_hull_meV_per_atom": 3, "magnetic_order": "none"}, "notes_on_the_results": {"notes": ["The slab has no gap, because its faces have states of their own or charge passes between them. Moments or a larger reconstruction could open a gap and lower the energy.", "HSE06 was run on a mesh that is coarse for a slab with no gap, so its band edges are less sure."]}, "run_times": {"this_property": ["The learned potential PET-OMat, first guess at the structure, which DFT may not use (8 atoms): 9 s on 4 vCPUs (AMD EPYC).", "The learned potential PET-OMat, screening and relaxations of candidate slabs, 5 runs (at most 128 atoms): from 41 s (1 face) to 2.6 min (14 faces) on 16 vCPUs, summing to 6.5 min.", "r²SCAN single point, 27 runs: from 13 s (8 atoms, 255 k-points) to 6.5 min (64 atoms, 40 k-points, cell with vacuum) on 16 vCPUs, summing to 56 min.", "r²SCAN single point, 5 runs: from 30 s (8 atoms, 225 k-points) to 48 s (8 atoms, 220 k-points) on 4 vCPUs (AMD EPYC), summing to 3.4 min.", "r²SCAN relaxation in a fixed cell, 6 runs (cell with vacuum): from 53 s (24 atoms, 16 k-points, 6 steps) to 3.5 min (72 atoms, 21 k-points, 5 steps) on 16 vCPUs (AMD EPYC), summing to 12 min.", "HSE06 single point with band energies (8 atoms, 5×5×5 k-mesh, bands at 1 k-point): 38 s on 16 vCPUs (AMD EPYC).", "r²SCAN single point with band energies, 2 runs (8 atoms, bands at 1 k-point): 13 s (5×5×5 k-mesh) and 14 s (128 k-points) on 4 vCPUs (AMD EPYC).", "HSE06 single point, 2 runs (cell with vacuum): 90 s (24 atoms, 9 k-points) and 14 min (48 atoms, 8 k-points) on 16 vCPUs (AMD EPYC).", "Together these used 24 vCPU-hours.", "These runs were for 7 cuts of its faces together."]}}